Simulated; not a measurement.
{"material": "WIr3", "space_group": "P6_3/mmc (194)", "method": "Plane-wave PAW DFT in our DFT code, on a perfect, fully ordered crystal, which may really be disordered, or stable only at another pressure or temperature. The main method, r²SCAN, relaxed it at 0 K within its space group, and searched its primitive cell for a lower electronic or magnetic state. Its Fermi surface is in r²SCAN, PBEsol, LAK (the meta-GGA of Lebeda, Aschebrock and Kümmel), HSE06 and r²SCAN with spin–orbit coupling, all from that structure and any moments, with no further search. Spin–orbit coupling is left out unless it's named. The interpolated bands were cut into sheets at a row of energies, for a thermal mean at 295 K, and Chambers's formula was summed over the electrons' semiclassical orbits on them, without magnetic breakdown. Except in any section on phonons, the scattering isn't calculated. Every state is assumed to have either the same mean free path λ or the same relaxation time, whose size then cancels from the weak-field Hall coefficient. In r²SCAN with spin–orbit coupling the sheets are the program's coarser ones, since the run with the usual ones failed. The Hall tensors for assumed scattering in r²SCAN with spin–orbit coupling, at 295 K, and any bands' parts of them, come instead from further runs, in which our own code summed the weak-field limit of Chambers's formula over the sheets' triangles, with no orbits. Those sheets were cut at the usual accuracy, though in r²SCAN with spin–orbit coupling without the program's optional refinement.", "definitions": "The Hall tensor R is that of E = (R B) × J, and is negative for electrons. Its mean is a third of its trace. The Hall density is 1/|eR|, from that mean, and counts the carriers only for a single round pocket. ρλ is the resistivity times an equal path, and its mean is that of the mean conductivity. The Hall mobility is the size of the mean R over the mean resistivity, so in an anisotropic metal it mixes directions. It's left out where the anisotropy is extreme, or puts it above the mobility for every choice of axes. The ballistic conductance is per area of the named plane. x lies along a, y in the plane of a and b, and z at right angles to both.", "tests": "Our tests, as shares of a Hall tensor's largest component (or of 0.5e-10 m³/C, if that is more), for assumed scattering: in the main method, finer meshes and sheets moved about 4,000 metals' tensors at 0 K by a median 0.3%, about one in 100 by over 10%, and the worst by 56%. Our own sum over the triangles stands in for the orbits where the usual sheets failed, where ρλ differs over tenfold between directions, or where the tensors at 0 and 295 K lie very far apart. In PBEsol, VASP with BoltzTraP2 repeated 131 cells of up to 8 atoms within a median 2.5% for equal paths and 5% for equal times, though a tenth were over about 20% off, and the worst 73%. The finer settings moved the mean transverse magnetoresistance at 100 T nm by a median 0.3% of itself and up to 20%, where it's over 0.001%. HSE06's k-mesh is twice as coarse as the others', and neither it nor the phonons' meshes were tested.", "lab_check": "Our Hall coefficients missed their lab check, which was fixed beforehand for equal paths. In 15 nonmagnetic compounds at room temperature, two of them silicides and none an aluminide, the main method's differed from the measured ones by a median 59%, with one sign wrong, and 5 of 14 elements' signs were wrong too. For equal times the compounds' differed by 57%, with no sign wrong. With the phonons' own scattering they differed by 39%, with no sign wrong, in the 14 that gave a value. Most of the measurements are of films or were read off figures, and three doubtful ones were left out. Other studies of three of our worst misses, which we looked for only afterwards, differ from those used by up to tenfold and lie nearer to ours, so these figures may overstate our errors up to twofold.", "doubts": ["Some of these results are doubtful; see the notes after them."], "with_the_phonons'_scattering": {"method": "The linearised Boltzmann equation was solved at 295 K, at each functional's own 0 K lattice and without spin–orbit coupling, with harmonic phonons and their couplings from density-functional perturbation theory. It leaves out thermal expansion, anharmonicity, defects and all other scattering. The mean free path is ρλ over the resistivity, averaged over three axes.", "by_method": {"r²SCAN": {"Hall_coefficient_1e-10_m3_C": {"field along a": 3.31, "field along c": 6.88, "mean": 4.5}, "resistivity_uohm_cm": {"along a": 19.5, "along c": 15.5, "mean": 17.9}, "mean_free_path_nm": 5.8, "Hall_mobility_cm2_V_s": 25.0, "cell_lengths_A": [5.509, 5.509, 4.398]}}, "the_resistivity's_lab_check": "This method missed its lab check. At room temperature the main method differed from the measured phonon-limited resistivities of 10 compounds by a factor of 1.6 on average (7 too low). Studies of one compound can differ by 70%. It differed from 16 less certain values, most of which include defects' resistance, by a factor of 1.9 on average (15 too low)."}, "Hall_coefficient_at_295_K_for_assumed_scattering_1e-10_m3_C": {"r²SCAN": {"equal_mean_free_paths": {"field along a": -0.691, "field along c": 2.99, "mean": 0.537}, "equal_relaxation_times": {"field along a": 1.3, "field along c": 5.13, "mean": 2.58}}, "PBEsol": {"equal_mean_free_paths": {"field along a": -0.632, "field along c": 2.97, "mean": 0.569}, "equal_relaxation_times": {"field along a": 1.41, "field along c": 5.06, "mean": 2.63}}, "LAK": {"equal_mean_free_paths": {"field along a": -1.12, "field along c": 2.86, "mean": 0.209}, "equal_relaxation_times": {"field along a": -0.05, "field along c": 4.05, "mean": 1.32}}, "HSE06": {"equal_mean_free_paths": {"field along a": -1.0, "field along c": 2.89, "mean": 0.297}, "equal_relaxation_times": {"field along a": 0.208, "field along c": 4.41, "mean": 1.61}}, "r²SCAN with spin–orbit coupling": {"equal_mean_free_paths": {"field along a": -1.04, "field along c": 3.06, "mean": 0.325}, "equal_relaxation_times": {"field along a": 0.75, "field along c": 4.96, "mean": 2.15}}}, "its_mean_for_equal_paths": {"sign": "All 5 methods with a value have it positive, though they share that assumption.", "range_across_methods_1e-10_m3_C": 0.36, "as_percent_of_their_mean_size": 93.0}, "from_that_mean": {"r²SCAN": {"sign": "as of holes", "Hall_density_1e22_per_cm3": 11.6, "Hall_density_per_atom": 1.68, "Hall_mobility_for_each_nm_of_path_cm2_V_s": 0.518}, "PBEsol": {"sign": "as of holes", "Hall_density_1e22_per_cm3": 11.0, "Hall_density_per_atom": 1.58, "Hall_mobility_for_each_nm_of_path_cm2_V_s": 0.552}, "HSE06": {"sign": "as of holes", "Hall_density_1e22_per_cm3": 21.0, "Hall_density_per_atom": 3.03, "Hall_mobility_for_each_nm_of_path_cm2_V_s": 0.273}, "r²SCAN with spin–orbit coupling": {"sign": "as of holes", "Hall_density_1e22_per_cm3": 19.2, "Hall_density_per_atom": 2.78, "Hall_mobility_for_each_nm_of_path_cm2_V_s": 0.285}}, "by_band_in_r²SCAN_for_equal_paths": {"about": "The bands near the Fermi level, upwards in energy, but for those with next to no part. Two that a screw axis sticks together on a face of the zone count as one.", "bands": [{"percent_of_the_conductivity": 1.1, "part_of_the_mean_Hall_coefficient_1e-10_m3_C": 0.218}, {"percent_of_the_conductivity": 14.5, "part_of_the_mean_Hall_coefficient_1e-10_m3_C": 1.1}, {"percent_of_the_conductivity": 72.4, "part_of_the_mean_Hall_coefficient_1e-10_m3_C": 0.539}, {"percent_of_the_conductivity": 12.0, "part_of_the_mean_Hall_coefficient_1e-10_m3_C": -1.32}]}, "magnetoresistance": {"about": "The rise of the resistivity in a field, in % and to no finer than 0.001, for equal paths. It depends only on the field times the path. A mean is over fields and currents along x, y and z. These values have no lab check.", "transverse_mean": {"r²SCAN": {"100 T nm": 0.87, "1000 T nm": 28.0}, "PBEsol": {"100 T nm": 0.88, "1000 T nm": 28.0}, "LAK": {"100 T nm": 0.89, "1000 T nm": 26.0}, "HSE06": {"100 T nm": 0.93, "1000 T nm": 27.0}, "r²SCAN with spin–orbit coupling": {"100 T nm": 1.7, "1000 T nm": 42.0}}, "longitudinal_mean": {"r²SCAN": {"100 T nm": 0.23, "1000 T nm": 5.5}, "PBEsol": {"100 T nm": 0.23, "1000 T nm": 5.4}, "LAK": {"100 T nm": 0.25, "1000 T nm": 5.9}, "HSE06": {"100 T nm": 0.27, "1000 T nm": 6.3}, "r²SCAN with spin–orbit coupling": {"100 T nm": 0.21, "1000 T nm": 5.2}}, "in_r²SCAN_at_100_T_nm": {"field along x": {"current along x": 0.29, "current along y": 0.91, "current along z": 0.95}, "field along y": {"current along x": 0.91, "current along y": 0.3, "current along z": 0.95}, "field along z": {"current along x": 0.76, "current along y": 0.76, "current along z": 0.11}}}, "Fermi_surface": {"r²SCAN": {"rho_lambda_1e-16_ohm_m2": {"along a": 11.5, "along c": 8.68, "mean": 10.4}, "mean_speed_1e5_m_s": 5.43, "ballistic_conductance_1e15_S_m2": {"(0001)": 0.736, "(10-10)": 0.647, "(11-20)": 0.641, "(10-11)": 0.775}}, "PBEsol": {"rho_lambda_1e-16_ohm_m2": {"along a": 11.4, "along c": 8.68, "mean": 10.3}, "mean_speed_1e5_m_s": 5.28, "ballistic_conductance_1e15_S_m2": {"(0001)": 0.737, "(10-10)": 0.652, "(11-20)": 0.646, "(10-11)": 0.779}}, "LAK": {"rho_lambda_1e-16_ohm_m2": {"along a": 12.1, "along c": 8.89, "mean": 10.8}, "mean_speed_1e5_m_s": 5.37, "ballistic_conductance_1e15_S_m2": {"(0001)": 0.713, "(10-10)": 0.617, "(11-20)": 0.611, "(10-11)": 0.749}}, "HSE06": {"rho_lambda_1e-16_ohm_m2": {"along a": 12.3, "along c": 8.85, "mean": 10.9}, "mean_speed_1e5_m_s": 6.05, "ballistic_conductance_1e15_S_m2": {"(0001)": 0.717, "(10-10)": 0.61, "(11-20)": 0.605, "(10-11)": 0.743}}, "r²SCAN with spin–orbit coupling": {"rho_lambda_1e-16_ohm_m2": {"along a": 12.4, "along c": 9.88, "mean": 11.4}, "mean_speed_1e5_m_s": 4.87, "ballistic_conductance_1e15_S_m2": {"(0001)": 0.657, "(10-10)": 0.602, "(11-20)": 0.597, "(10-11)": 0.699}}}, "at_0_K": {"Hall_coefficient_1e-10_m3_C": {"r²SCAN": {"equal_mean_free_paths": {"field along a": -0.634, "field along c": 3.18, "mean": 0.638}, "equal_relaxation_times": {"field along a": 1.3, "field along c": 5.14, "mean": 2.58}}}, "largest_change_of_a_component_with_finer_meshes_and_sheets_in_r²SCAN": {"equal_mean_free_paths": {"1e-10_m3_C": 0.001, "percent_of_the_largest_component": 0.0}, "equal_relaxation_times": {"1e-10_m3_C": 0.002, "percent_of_the_largest_component": 0.0}}}, "copper_calculated_likewise": {"Hall_coefficient_at_295_K_1e-10_m3_C": {"with_the_phonons'_scattering": {"r²SCAN": -0.399, "PBEsol": -0.389, "RPBE": -0.477}, "equal_mean_free_paths": {"r²SCAN": -0.357, "PBEsol": -0.358, "LAK": -0.35, "HSE06": -0.375}, "equal_relaxation_times": {"r²SCAN": -0.452, "PBEsol": -0.453, "LAK": -0.444, "HSE06": -0.472}}, "transverse_magnetoresistance_at_100_T_nm_percent": {"r²SCAN": 0.027, "PBEsol": 0.027, "LAK": 0.027, "HSE06": 0.028}}, "structure_in_r²SCAN": {"conventional_cell": {"lengths_A": [5.5088, 5.5088, 4.3983], "angles_deg": [90.0, 90.0, 120.0]}, "primitive_vectors_A": [[5.5088, 0.0, 0.0], [-2.7544, 4.7708, 0.0], [0.0, 0.0, 4.3983]], "fractional_sites": [["W", 0.3333, 0.6667, 0.25], ["W", 0.6667, 0.3333, 0.75], ["Ir", 0.8337, 0.6673, 0.25], ["Ir", 0.3327, 0.1663, 0.25], ["Ir", 0.8337, 0.1663, 0.25], ["Ir", 0.1663, 0.3327, 0.75], ["Ir", 0.6673, 0.8337, 0.75], ["Ir", 0.1663, 0.8337, 0.75]]}, "notes_on_the_results": {"doubts": ["In HSE06 the program warned of a possible lower state, with a gap or unpaired spins, though true metals can get that warning too. None was searched for.", "For a field along at least one axis, the Hall coefficient's sign depends on the scattering.", "In r²SCAN its bands' parts of the mean Hall coefficient for equal paths nearly cancel, so unequal scattering could change even its sign."]}, "run_times": ["r²SCAN relaxation of the crystal, with a search for lower electronic states, in our DFT code (8 atoms): 99 s on 32 vCPUs (Intel Xeon).", "r²SCAN Fermi sheets at 295 K, with their orbits in a magnetic field, in our DFT code (8 atoms): 300 s on 16 vCPUs (AMD EPYC).", "r²SCAN Fermi sheets at 0 K, with their orbits in a magnetic field, in our DFT code, 2 runs (8 atoms): 16 to 66 s each on 16 vCPUs (AMD EPYC, AMD EPYC 9R45).", "PBEsol Fermi sheets at 295 K, with their orbits in a magnetic field, in our DFT code (8 atoms): 84 s on 16 vCPUs (AMD EPYC 9R45).", "LAK Fermi sheets at 295 K, with their orbits in a magnetic field, in our DFT code (8 atoms): 125 s on 16 vCPUs (AMD EPYC).", "HSE06 Fermi sheets at 295 K, with their orbits in a magnetic field, in our DFT code (8 atoms): 186 s on 16 vCPUs (Intel Xeon).", "r²SCAN with spin–orbit coupling Fermi sheets at 295 K, with their orbits in a magnetic field, in our DFT code, in which at least one calculation stopped for want of memory: 143 s on 16 vCPUs (AMD EPYC).", "r²SCAN with spin–orbit coupling Fermi sheets at 295 K, with their orbits in a magnetic field, in our DFT code (8 atoms): 91 s on 16 vCPUs (Intel Xeon).", "r²SCAN phonons and their Hall coefficient, in our DFT code (8 atoms): 1,934 s on 32 vCPUs (AMD EPYC).", "r²SCAN with spin–orbit coupling Fermi sheets at 295 K, for the sum over their triangles, in our DFT code (8 atoms): 128 s on 16 vCPUs (Intel Xeon)."]}